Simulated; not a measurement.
{"formula": "MoCoNi", "space_group": "Imm2", "property": "orbital make-up of the electronic states", "method": {"name": "r²SCAN, with Löwdin's projections of the states", "program": "our DFT code", "known_error": "In our tests on 61 crystals, our DFT code and VASP agreed within 0.05 eV on a centre and 1 point on a share nine times in ten, but another choice of orbitals often changes a share by 10 to 60% of itself, and typically moves a centre by 0.1 eV, or by 0.3 for an early metal's d and 0.7 for a metal's p."}, "notes": ["Our DFT code projects the states on free atoms' orbitals, made orthogonal by Löwdin's method, and our own script averages over energy, so counts and shares are approximate.", "A shell's centre is the mean energy of the middle 80% of its filled states, over all its element's atoms, and its marks are the means around their 10% and 90% points. Its count includes its share of the bonds, so a formally empty shell has one too.", "Energies are from the Fermi level, and states are counted down to −12 eV, or −17 for Mo 4d. A shell may have gaps between its marks, so its centre is a mean and needn't be a level. Weight in a distant band can pull a mark far out, and the centre too.", "Densities of states are of both spins, and are converged to about 5%, except beside narrow peaks and in dips. Those at the Fermi level are averaged over about 0.1 eV, so beside a steep edge they take in its tail.", "The rest of the states lies in shells that aren't named, such as most elements' outer s, or in no orbital, as between the atoms. Most metals' empty p shells aren't projected on, so their neighbours' counts and shares take in part of that weight.", "The remaining notes are on the crystal's structure and ground state.", "r²SCAN puts the magnetic metals Cr, Fe and Co too low in energy beside many of their compounds, so one that has been made can seem unstable, most of all where that element is among its competing phases.", "r²SCAN can give a metal moments that are too large, or that the real one lacks, and can choose the wrong order."], "structure": {"cell": {"a": 2.667, "b": 3.531, "c": 7.723}, "sites": [["Mo", "2a", 0, 0, 0], ["Co", "2a", 0, 0, 0.3295], ["Ni", "2a", 0, 0, 0.6703]], "relaxed_in": "r²SCAN", "starting_structure": "a calculated one from the Alexandria database"}, "values": {"filled_shells": {"Mo 4d": {"electrons_per_atom": 5.4, "centre_eV": -3.02, "lower_mark_eV": -5.1, "upper_mark_eV": -0.7}, "Co 3d": {"electrons_per_atom": 7.8, "centre_eV": -2.23, "lower_mark_eV": -4.2, "upper_mark_eV": -0.6}, "Ni 3d": {"electrons_per_atom": 8.8, "centre_eV": -2.18, "lower_mark_eV": -4.0, "upper_mark_eV": -0.7}}, "states_at_the_fermi_level_per_eV_per_atom": 0.69, "mean_states_per_eV_per_atom_in_ranges_from_the_fermi_level": {"−1.5 to 0 eV": 1.5, "−0.3 to 0 eV": 0.97, "0 to 0.3 eV": 0.55, "0 to 1.5 eV": 0.81}, "shares_at_the_fermi_level_percent": {"Ni 3d": 33, "Co 3d": 28, "Mo 4d": 26, "the rest": 13}, "states_at_the_fermi_level_per_eV_per_atom_of_its_element": {"Mo 4d": 0.54, "Co 3d": 0.57, "Ni 3d": 0.68}}, "ground_state": {"method": "r²SCAN", "program": "our DFT code", "energy_above_hull_meV_per_atom": 105, "magnetic_order": "antiferromagnetic"}, "notes_on_the_results": {"notes": ["Within 1.5 eV of the Fermi level the density of states, per eV and atom and averaged over about 0.1 eV, is highest (1.89) at −1.20 eV. Within 1.5 eV of the Fermi level it is lowest (0.44) at +0.55 eV."]}, "run_times": {"this_property": ["Our DFT code, r²SCAN single point with density of states (6 atoms, 800 k-points, 5,184-point k-mesh for the density of states, spin-polarised): 2.1 min on 16 vCPUs (AMD EPYC)."]}}